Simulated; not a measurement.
{"formula": "RbMgTiBr6", "space_group": "C2/c", "property": "effective masses", "method": {"name": "r²SCAN+U+rVV10 without spin–orbit coupling or phonons, as the bare bands' conductivity masses, averaged over each edge's carriers at 300 K", "program": "The DFT code and BoltzTraP2 26.3.1"}, "notes": ["A carrier's mass is the harmonic mean over directions.", "The distance to the next band is the least at one k-point, among the states within 0.1 eV of the edge.", "A density-of-states mass is that of one band with both spins which would hold as many carriers.", "The moments are held in their order, which a real crystal may have lost at 300 K. Another order, even of nearly the same energy, can halve or double a heavy mass.", "Values are capped at 50 mₑ. A heavier mass is only rough, and the interpolation's noise can make it far too light.", "These masses can depend strongly on the U, and with the same U two codes differed by a quarter in one of our tests. Real carriers in such a crystal may hop as small polarons, which are left out.", "Coordinates of k are in the reciprocal axes of the conventional cell.", "The remaining notes are on the crystal's structure and ground state.", "The crystal's structure is within 0.1 Å of space group P-31c.", "In our tests on five chlorides and bromides, the gap in r²SCAN with a U was up to 1.5 eV too narrow.", "r²SCAN+U+rVV10 can choose the wrong magnetic order, or give one to a crystal that really has none.", "A U can give moments to a compound with one d electron that really has none, as it does the metal SrVO₃, and VO₂, whose ions really pair.", "With a U, an order of the d orbitals can distort a crystal far more than it really does."], "caution": "Some of these results are doubtful; see the notes after them.", "values": {"electron_mass_mₑ": 12, "electron_masses_by_direction_mₑ": {"at 2° from the normal to the bc plane": 4.8, "at 2° from c": 46, "along b": "over 50"}, "electron_density_of_states_mass_mₑ": 8.4, "effective_density_of_conduction_states_at_300_K_per_cm3": 6.1e+20, "conduction_bottom_at": "near k = (0.49, 0.29, 0.32)", "distance_to_the_next_conduction_band_of_its_spin_eV": 0.0, "distance_to_the_conduction_bottom_of_the_other_spin_eV": 0.67, "hole_mass_mₑ": 7.0, "hole_masses_by_direction_mₑ": {"at 4° from a": 2.8, "at 4° from the normal to the ab plane": 17, "along b": "over 50"}, "hole_density_of_states_mass_mₑ": 5.9, "effective_density_of_valence_states_at_300_K_per_cm3": 3.6e+20, "valence_top_at": "near k = (0.49, 0, 0.35)", "distance_to_the_next_valence_band_of_its_spin_eV": 0.0, "distance_to_the_valence_top_of_the_other_spin_eV": 1.14}, "structure": {"cell": {"a": 6.815, "b": 11.763, "c": 15.011, "beta": 90.28}, "sites": [["Rb", "4a", 0, 0, 0], ["Mg", "4e", 0, 0.3299, 0.25], ["Ti", "4e", 0, 0.6664, 0.25], ["Br", "8f", 0.132, 0.4979, 0.8494], ["Br", "8f", 0.1786, 0.1866, 0.8498], ["Br", "8f", 0.1908, 0.1833, 0.3517]], "relaxed_in": "r²SCAN+U+rVV10 (U = 1.4 eV on Ti)", "starting_structure": "a calculated one from the Alexandria database"}, "ground_state": {"method": "r²SCAN+U+rVV10", "program": "dft", "energy_above_hull_meV_per_atom": 33, "magnetic_order": "ferromagnetic", "kind_of_order_is_decided_in_this_method": false}, "notes_on_the_results": {"notes": ["The conduction band comes within 0.02 eV of its bottom at a point near k = (0.49, 0, 0.35) too.", "Electrons, whose edge lies at a point near k = (0.49, 0.29, 0.32): 4.82 mₑ at 2° from the normal to the bc plane, 46.4 at 2° from c and 81 along b, with a harmonic mean of 12.4. Their band comes within 0.02 eV of that edge at a point near k = (0.49, 0, 0.35), where the gap counts as direct. Their density-of-states mass, that of one band with both spins which would hold as many carriers as all their valleys do, is 8.39 mₑ. At the edge's own wavevector, the next band of its spin lies 0.03 eV higher. Among the states within 0.1 eV of the edge, that vertical distance falls to zero. The other spin's edge lies about 0.67 eV higher.", "Holes, whose edge lies at a point near k = (0.49, 0, 0.35): 2.80 mₑ at 4° from a, 16.7 at 4° from the normal to the ab plane and 95 along b, with a harmonic mean of 7.02. Their density-of-states mass, that of one band with both spins which would hold as many carriers as all their valleys do, is 5.86 mₑ. At the edge's own wavevector, the next band of its spin lies 0.05 eV lower. Among the states within 0.1 eV of the edge, that vertical distance falls to zero. The other spin's edge lies about 1.14 eV lower.", "The remaining notes are on the crystal's structure and ground state.", "The crystal's relaxation began in space group P-31c with 18 atoms in the primitive cell, and didn't keep that symmetry.", "The magnetic order is undecided, since the lowest states are too close to rank with confidence."], "on_the_method": {"known_error": "We have no test on magnets or on bands as narrow as its electrons' and holes', whose masses depend strongly on the functional and the U, and whose real carriers often hop as small polarons."}}, "run_times": {"this_property": ["r²SCAN+U+rVV10 single point with band energies, 5 runs (18 atoms, 75 k-points, spin-polarised): from 15 s (bands at 32 k-points) to 2.1 min (bands at 320 k-points) on 16 vCPUs, summing to 5.1 min.", "BoltzTraP2, band interpolation and Boltzmann transport (18 atoms, 6 bands, 197 irreducible k-points): 4 s on 4 vCPUs (AMD EPYC).", "Together these used 82 vCPU-minutes."]}}